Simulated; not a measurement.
{"formula": "Tl4Br3F2", "space_group": "C2/m", "property": "orbital make-up of the electronic states", "method": {"name": "r²SCAN+rVV10, with Löwdin's projections of the states", "program": "our DFT code", "known_error": "In our tests on 61 crystals, our DFT code and VASP agreed within 0.05 eV on a centre and 1 point on a share nine times in ten, but another choice of orbitals often changes a share by 10 to 60% of itself, and typically moves a centre by 0.1 eV, or by 0.3 for an early metal's d and 0.7 for a metal's p."}, "notes": ["Our DFT code projects the states on free atoms' orbitals, made orthogonal by Löwdin's method, and our own script averages over energy, so counts and shares are approximate.", "A shell's centre is the mean energy of the middle 80% of its filled states, over all its element's atoms, and its marks are the means around their 10% and 90% points. Its count includes its share of the bonds, so a formally empty shell has one too.", "What a shell has below the lowest energy that is counted, as in the 2s bands of N, O and F, is left out, so its count can be short.", "Energies are from the Fermi level, and states are counted down to −12 eV, or −17 for Tl 6s. A shell may have gaps between its marks, so its centre is a mean and needn't be a level. Weight in a distant band can pull a mark far out, and the centre too.", "Densities of states are of both spins, and are converged to about 5%, except beside narrow peaks and in dips. Those at the Fermi level are averaged over about 0.1 eV, so beside a steep edge they take in its tail.", "The rest of the states lies in shells that aren't named, such as most elements' outer s, or in no orbital, as between the atoms.", "These states are calculated without spin–orbit coupling, which would split Br 4p and Tl 6p."], "structure": {"cell": {"a": 14.108, "b": 4.204, "c": 9.684, "beta": 120.5}, "sites": [["Tl", "4i", 0.1061, 0, 0.421], ["Tl", "4i", 0.3152, 0, 0.8904], ["Br", "2a", 0, 0, 0], ["Br", "4i", 0.3689, 0, 0.2751], ["F", "4i", 0.3115, 0, 0.6406]], "relaxed_in": "r²SCAN+rVV10", "starting_structure": "a calculated one from the Alexandria database"}, "values": {"filled_shells": {"Tl 6s": {"electrons_per_atom": 1.8, "centre_eV": -3.45, "lower_mark_eV": -5.6, "upper_mark_eV": -0.5}, "Tl 6p": {"electrons_per_atom": 0.7, "centre_eV": -2.98, "lower_mark_eV": -4.7, "upper_mark_eV": -1.3}, "Br 4p": {"electrons_per_atom": 5.3, "centre_eV": -2.17, "lower_mark_eV": -4.1, "upper_mark_eV": -0.8}, "F 2p": {"electrons_per_atom": 5.6, "centre_eV": -3.41, "lower_mark_eV": -5.2, "upper_mark_eV": -1.8}}, "states_at_the_fermi_level_per_eV_per_atom": 0.42, "mean_states_per_eV_per_atom_in_ranges_from_the_fermi_level": {"−1.5 to 0 eV": 0.51, "−0.3 to 0 eV": 0.48, "0 to 0.3 eV": 0.36, "0 to 1.5 eV": 0.074}, "shares_at_the_fermi_level_percent": {"Br 4p": 52, "Tl 6s": 38, "F 2p": 5, "Tl 6p": 4, "the rest": 1}, "states_at_the_fermi_level_per_eV_per_atom_of_its_element": {"Tl 6s": 0.36, "Tl 6p": 0.034, "Br 4p": 0.66, "F 2p": 0.098}}, "ground_state": {"method": "r²SCAN+rVV10", "program": "our DFT code", "energy_above_hull_meV_per_atom": 70, "magnetic_order": "none"}, "notes_on_the_results": {"notes": ["Within 1.5 eV of the Fermi level the density of states, per eV and atom and averaged over about 0.1 eV, is highest (0.71) at −0.90 eV. Within 1.5 eV of the Fermi level it is lowest (0.000) at the upper end of that range."]}, "run_times": {"this_property": ["Our DFT code, r²SCAN+rVV10 single point with density of states (9 atoms, 9×9×9 k-mesh, 17×17×17 k-mesh for the density of states): 2.4 min on 16 vCPUs (Intel Xeon)."]}}